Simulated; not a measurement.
{"formula": "Fe4Pd7Pt", "space_group": "P-1", "property": "orbital make-up of the electronic states", "method": {"name": "r²SCAN, with Löwdin's projections of the states", "program": "our DFT code", "known_error": "In our tests on 61 crystals, our DFT code and VASP agreed within 0.05 eV on a centre and 1 point on a share nine times in ten, but another choice of orbitals often changes a share by 10 to 60% of itself, and typically moves a centre by 0.1 eV, or by 0.3 for an early metal's d and 0.7 for a metal's p."}, "notes": ["Our DFT code projects the states on free atoms' orbitals, made orthogonal by Löwdin's method, and our own script averages over energy, so counts and shares are approximate.", "A shell's centre is the mean energy of the middle 80% of its filled states, over all its element's atoms, and its marks are the means around their 10% and 90% points. Its count includes its share of the bonds, so a formally empty shell has one too.", "Energies are from the Fermi level, and states are counted down to −12 eV. A shell may have gaps between its marks, so its centre is a mean and needn't be a level. Weight in a distant band can pull a mark far out, and the centre too.", "Densities of states are of both spins, and are converged to about 5%, except beside narrow peaks and in dips. Those at the Fermi level are averaged over about 0.1 eV, so beside a steep edge they take in its tail.", "The rest of the states lies in shells that aren't named, such as most elements' outer s, or in no orbital, as between the atoms. Most metals' empty p shells aren't projected on, so their neighbours' counts and shares take in part of that weight.", "These states are calculated without spin–orbit coupling, which would split Pt 5d.", "The remaining notes are on the crystal's structure and ground state.", "r²SCAN puts the magnetic metals Cr, Fe and Co too low in energy beside many of their compounds, so one that has been made can seem unstable, most of all where that element is among its competing phases.", "r²SCAN can give a metal moments that are too large, or that the real one lacks, and can choose the wrong order."], "structure": {"cell": {"a": 4.764, "b": 5.43, "c": 7.132, "alpha": 102.18, "beta": 108.3, "gamma": 89.16}, "sites": [["Fe", "2i", 0.1854, 0.9166, 0.6724], ["Fe", "2i", 0.332, 0.3439, 0.3316], ["Pd", "1a", 0, 0, 0], ["Pd", "2i", 0.1704, 0.4083, 0.6528], ["Pd", "2i", 0.319, 0.8437, 0.342], ["Pd", "2i", 0.4997, 0.2495, 0.0052], ["Pt", "1c", 0, 0.5, 0]], "relaxed_in": "r²SCAN", "starting_structure": "a calculated one from the Alexandria database"}, "values": {"filled_shells": {"Fe 3d": {"electrons_per_atom": 6.4, "centre_eV": -3.59, "lower_mark_eV": -5.4, "upper_mark_eV": -0.9}, "Pd 4d": {"electrons_per_atom": 9.3, "centre_eV": -3.23, "lower_mark_eV": -5.4, "upper_mark_eV": -1.2}, "Pt 5d": {"electrons_per_atom": 9.1, "centre_eV": -3.25, "lower_mark_eV": -5.5, "upper_mark_eV": -0.9}}, "states_at_the_fermi_level_per_eV_per_atom": 0.68, "mean_states_per_eV_per_atom_in_ranges_from_the_fermi_level": {"−1.5 to 0 eV": 0.93, "−0.3 to 0 eV": 0.69, "0 to 0.3 eV": 0.76, "0 to 1.5 eV": 0.87}, "shares_at_the_fermi_level_percent": {"Fe 3d": 44, "Pd 4d": 30, "Pt 5d": 8, "the rest": 18}, "states_at_the_fermi_level_per_eV_per_atom_of_its_element": {"Fe 3d": 0.9, "Pd 4d": 0.35, "Pt 5d": 0.66}}, "ground_state": {"method": "r²SCAN", "program": "our DFT code", "energy_above_hull_meV_per_atom": 63, "magnetic_order": "ferromagnetic"}, "notes_on_the_results": {"notes": ["Within 1.5 eV of the Fermi level the density of states, per eV and atom and averaged over about 0.1 eV, is highest (1.56) at the lower end of that range. Within 1.5 eV of the Fermi level it is lowest (0.61) at −0.50 eV."]}, "run_times": {"this_property": ["Our DFT code, r²SCAN single point with density of states (12 atoms, 336 k-points, 1,950-point k-mesh for the density of states, spin-polarised): 18 min on 16 vCPUs (AMD EPYC)."]}}